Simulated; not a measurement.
{"formula": "SrPtGe3", "space_group": "I4mm", "property": "electron–phonon coupling and superconductivity", "method": {"name": "Harmonic phonons and their coupling to the electrons by linear response in PBEsol, with spin–orbit coupling, and then the isotropic Eliashberg equations, with an assumed μ* of 0.13, the conventional value (arXiv:cond-mat/9604124), which we take at the phonons' root mean square energy", "program": "dft", "known_error": "In our tests on 11 heavy superconductors it gave 0.4 to 3.4 times the measured transition temperatures, and typically 0.8 times."}, "notes": ["The mesh of phonons stands for a supercell 13 Å wide. The electrons' smearing of 0.4 eV, with which the phonons were calculated, can hide a weak charge-density wave. For the sums over the Fermi surface, the phonons and their coupling were interpolated onto a much denser mesh.", "A transition temperature of zero means that none was found down to 0.1 K.", "Our own script gets the gap at 0 K, which is Δ and not 2Δ, from the isotropic transition by Mitrović's fit, the coherence length from that gap, and the penetration depth from λ and the plasma energy, as means over directions for a crystal without defects.", "It's in PBEsol since the DFT code's linear response in r²SCAN doesn't take spin–orbit coupling."], "caution": "Some of these results are doubtful; see the notes after them.", "structure": {"cell": {"a": 4.504, "c": 10.152}, "sites": [["Sr", "2a", 0, 0, 0], ["Pt", "2a", 0, 0, 0.3534], ["Ge", "2a", 0, 0, 0.5973], ["Ge", "4b", 0, 0.5, 0.244]], "relaxed_in": "r²SCAN", "starting_structure": "a calculated one from the Materials Project"}, "values": {"electron_phonon_coupling_lambda": 0.39, "lambda_by_the_element_that_moves": {"Sr": 0.07, "Pt": 0.08, "Ge": 0.23}, "three_lowest_branches_share_of_lambda_percent": 29, "most_strongly_coupled_share_of_the_zone_that_gives_half_of_lambda_percent": 42, "superconducting_temperature_K": 0.19, "superconducting_temperature_at_other_mu_star_K": {"0.10": 0.48, "0.16": 0}, "superconducting_temperature_anisotropic_K": 0.2, "superconducting_temperature_by_mcmillans_formula_K": 0.22, "superconducting_temperature_by_allen_and_dynes_formula_K": 0.22, "superconducting_gap_meV": 0.029, "london_penetration_depth_nm": 52, "coherence_length_nm": 3900, "sommerfeld_coefficient_with_phonon_enhancement_mJ_per_K2_per_mol_of_formula_units": 4.6, "states_of_both_spins_at_fermi_level_per_eV_per_atom": 0.28, "plasma_energy_eV": 4.5, "root_mean_square_fermi_speed_1e6_m_per_s": 0.74, "coupling_weighted_logarithmic_mean_phonon_energy_meV": 14, "coupling_weighted_root_mean_square_phonon_energy_meV": 17, "lambda_times_mean_square_phonon_energy_meV2": 110, "phonon_energy_below_which_half_of_lambda_lies_meV": 14, "highest_phonon_energy_meV": 30}, "measured": ["Measured: superconducting temperature 1 K (BaNiSn3 type, polycrystal, resistivity)."], "ground_state": {"method": "r²SCAN", "program": "dft", "energy_above_hull_meV_per_atom": 0, "magnetic_order": "none"}, "notes_on_the_results": {"notes": ["The values aren't for the structure given, but for the one to which it relaxes again in PBEsol without spin–orbit coupling, where its volume is 1.8% smaller.", "The anisotropic transition temperature is from equations that let the gap vary over the Fermi surface, and follow the density of states away from the Fermi level. At a quarter of that temperature, the middle 90% of the states at the Fermi level have gaps of 0.026 to 0.034 meV, a spread of 26% of their mean. With a transition under 1 K, that spread is unsure, and isn't among the values.", "With an eighth of the points on the mesh for the Fermi surface, λ comes out within 1%, and the transition within 0.1 K. The full mesh's density of states is within 3% of the converged one. The phonons' own mesh wasn't refined. At q = (0.5, 0, 0.5) in the reciprocal axes of the cell that is given, where a distortion would double the primitive cell, the phonons are merely interpolated, so an instability there could be missed."]}, "run_times": {"this_property": ["PBEsol single point, 2 runs (5 atoms): 5 s (75 k-points) and 9 s (864 k-points) on 4 vCPUs (AMD EPYC).", "PBEsol relaxation (5 atoms, 400 k-points, 6 steps): 14 s on 4 vCPUs (AMD EPYC).", "PBEsol+SOC DFPT electron–phonon coupling with its ground state, Boltzmann resistivity and Eliashberg equations (5 atoms, 432 k-points, 16-point q-mesh, 8,192-point fine k- and q-mesh): 2.3 h on 60 vCPUs (Intel Xeon).", "Together these used 140 vCPU-hours."]}}